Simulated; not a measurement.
{"material": "amorphous SiO₂/largely crystalline HfO₂ with an oxide layer of 75% Ta and 25% Ba", "family": "dipole layers between amorphous silica and largely crystalline hafnia", "design": {"dopant": "Ta", "codopant": "Ba", "share": 25}, "added_cations_1e14_per_cm2": {"Ba": 1.81, "Ta": 5.44}, "method": "Learned potentials made this structure. NEP89 quenched the two films, and PET-MAD relaxed them, and then, with every mass set to 25 u, melted the middle of the stack at 5000 K, held it at 3200 K for 4.5 ps, cooled it to 1400 K in 9 ps and then to 100 K, and relaxed it. r²SCAN at 500 eV (PAW, Γ point, dipole correction) then relaxed it for up to 12 steps, towards 0.12 eV/Å. Atoms tagged 0 stayed where the potentials put them, and those tagged 2 moved as one body. The undoped stacks' and crystalline oxides' values were calculated beforehand in the DFT code, with the same PAW files. A threshold shift is the vacuum step of a blank, which is the same stack with a layer of HfO₂, less this stack's.", "check_against_measurements": "This method missed its check: for six elements, differences between mean shifts were 0.32 V off, where 0.25 was allowed and predicting no change gives 0.44. That supports a large change's direction, and not its size. The other quantities are unchecked. No measured shift was compared for Ba.", "limits": "There is no silicon channel, gate metal or fixed charge, and the layer was put at the interface by hand. The potentials have no explicit long-range electrostatics. PET-MAD's energies favour large dipoles more than r²SCAN's do, so it probably exaggerates differences between layers. The slab's free faces can set its gap. The melt's height is fixed by an assumed volume for each oxide, which the added thickness mostly repeats.", "note": "This is one small glass. Its step scatters from glass to glass by 0.6 to 1.2 V, depending on the layer, so only the mean of many is a prediction. A state's shares are as the DFT code divides it among the atoms, and another division would give other shares.", "zero_of_the_shifts": "The blank only adds HfO₂ to HfO₂, which should shift nothing, yet its vacuum step lies 0.26 ± 0.05 V from that of the stack with no layer, for an unknown cause. So the zero of these shifts is unsure by about that much, and those from the blank were mostly more negative than the measured ones.", "threshold_shift_of_all_cells_V": {"mean": -0.51, "standard_error": 0.082, "cells": 127, "mean_from_the_stack_with_no_layer": -0.246}, "r2SCAN": {"vacuum_step_hafnia_less_silica_eV": -0.853, "slab_gap_eV": 3.995, "highest_filled_state_shares": {"O": 0.94, "Si": 0.04, "Hf": 0.0, "Ta": 0.01, "Ba": 0.01}, "lowest_empty_state_shares": {"O": 0.34, "Si": 0.04, "Hf": 0.0, "Ta": 0.61, "Ba": 0.0}, "threshold_shift_V": -0.292, "largest_force_left_eV_per_angstrom": 3.775, "dopants": {"Ba": {"effective_coordination_number": 4.52, "oxygen_bond_angstrom": 2.685, "share_of_its_oxygens_on_Si": 0.55, "share_of_its_oxygens_on_Hf": 0.18}, "Ta": {"effective_coordination_number": 4.58, "oxygen_bond_angstrom": 1.91, "share_of_its_oxygens_on_Si": 0.42, "share_of_its_oxygens_on_Hf": 0.35}}, "Si_O_Si_bridges": 41, "oxygens_on_one_Si": 14, "O_O_bonds": 0}, "structure_from_the_learned_potentials": {"cell_angstrom": [10.5, 10.5, 30.0], "elements": "O O O O O O O O O Si O O Si Si O Si Si Si O O O O O O O Si O O O O O Si O O O O O O O O O O Si Si Si O Si O O O Si O O O Si Si O O Si Si Si O Si O Si Si O O Si O Si Si O Hf O O Hf Hf Hf O O Hf Hf O O O O Hf O O O O Hf Hf Hf Hf Hf O O O O Hf Hf O O O Hf O Hf O O O Hf Hf O O Hf O O Hf O Hf O O O Hf Hf O O O O O O Hf O O O O O O O O O O Ta O O Ta O Ta Ta O O Ba O O Ta O O O O O Ba O O Ta O O O", "tags": "0110111011010100010100100010011100100001110011011111110100010000010011112111221212211112112211111122211222221222112122222212122111112212221211111111111111111111111111111", "positions_angstrom": [[2.528, 2.356, 7.928], [3.873, 9.144, 9.159], [9.405, 0.615, 10.611], [9.384, 2.866, 5.655], [3.715, 0.808, 17.658], [1.356, 0.069, 12.096], [2.658, 2.298, 12.401], [5.701, 1.542, 8.313], [4.513, 2.193, 10.59], [2.367, 8.714, 9.555], [9.777, 0.232, 5.925], [2.928, 9.019, 13.688], [1.121, 2.605, 8.702], [1.248, 1.69, 11.817], [4.651, 5.591, 5.385], [5.046, 5.304, 8.539], [5.757, 1.38, 6.7], [10.079, 9.826, 9.854], [10.267, 6.33, 7.74], [10.393, 2.036, 12.616], [6.161, 8.542, 8.043], [0.676, 4.146, 8.545], [5.029, 7.378, 12.65], [8.3, 8.687, 6.373], [2.06, 7.514, 8.526], [2.782, 2.344, 6.309], [3.852, 10.493, 11.743], [6.246, 7.569, 5.6], [6.214, 5.723, 7.508], [8.778, 3.832, 11.903], [1.199, 9.835, 9.502], [9.864, 5.044, 11.497], [2.756, 3.814, 5.621], [6.211, 10.37, 6.226], [7.132, 2.152, 10.489], [10.495, 1.789, 7.86], [9.468, 9.701, 8.379], [2.093, 6.323, 6.216], [4.251, 1.66, 6.087], [2.424, 8.3, 11.166], [4.028, 2.999, 16.658], [6.006, 8.812, 10.677], [6.706, 8.83, 6.546], [8.045, 3.649, 6.241], [2.62, 9.558, 12.218], [5.142, 1.845, 13.153], [3.29, 5.213, 6.204], [9.422, 7.516, 16.109], [1.196, 2.097, 10.235], [4.842, 6.657, 9.465], [4.064, 1.572, 11.99], [5.619, 4.065, 9.383], [5.978, 9.845, 13.294], [9.492, 6.376, 12.338], [1.117, 7.121, 7.255], [6.225, 0.828, 13.835], [1.428, 1.684, 5.66], [7.371, 4.934, 5.413], [9.78, 4.975, 8.507], [2.715, 2.074, 17.186], [6.162, 5.963, 5.902], [6.855, 2.518, 6.265], [9.676, 9.382, 6.808], [8.59, 4.231, 7.681], [10.389, 1.69, 6.229], [5.255, 8.28, 9.356], [3.717, 4.89, 7.734], [0.492, 8.458, 6.563], [6.091, 8.485, 12.312], [9.302, 5.337, 9.977], [5.782, 2.469, 9.64], [9.222, 7.945, 12.207], [3.572, 9.137, 24.615], [7.174, 4.259, 19.091], [3.686, 8.294, 17.237], [2.208, 2.93, 18.581], [1.823, 2.736, 24.185], [1.823, 7.985, 24.182], [0.086, 4.389, 19.125], [7.075, 6.696, 24.551], [3.705, 0.349, 20.687], [3.572, 5.321, 23.084], [5.323, 7.984, 24.183], [8.912, 8.365, 18.955], [5.279, 8.696, 19.074], [1.61, 0.31, 19.015], [6.991, 5.585, 20.765], [0.076, 0.072, 23.084], [8.873, 3.17, 18.955], [0.265, 2.84, 20.495], [0.071, 3.887, 24.608], [5.322, 9.452, 22.795], [1.934, 1.684, 20.462], [5.39, 1.735, 20.468], [5.226, 7.153, 20.534], [0.009, 9.552, 19.471], [3.6, 4.437, 19.348], [0.025, 8.106, 20.907], [0.074, 6.697, 24.551], [3.574, 1.447, 24.557], [1.824, 4.201, 22.793], [7.237, 9.598, 19.154], [3.259, 9.497, 18.907], [8.825, 9.456, 22.791], [1.825, 1.474, 22.603], [8.826, 6.726, 22.597], [8.823, 2.734, 24.178], [0.074, 9.139, 24.609], [8.879, 1.772, 20.469], [7.07, 3.885, 24.604], [5.32, 1.472, 22.597], [7.074, 1.446, 24.548], [8.774, 6.974, 20.486], [1.743, 6.978, 20.486], [5.323, 6.724, 22.599], [3.422, 8.15, 20.605], [5.321, 2.735, 24.178], [8.822, 4.204, 22.79], [8.828, 1.476, 22.595], [0.072, 5.32, 23.083], [1.826, 6.723, 22.599], [7.073, 0.069, 23.082], [7.105, 2.885, 20.665], [3.573, 3.888, 24.61], [0.016, 5.564, 20.888], [7.072, 5.321, 23.082], [3.573, 0.07, 23.088], [1.86, 5.497, 19.055], [1.53, 8.9, 15.889], [6.868, 8.827, 17.217], [3.611, 5.621, 20.986], [3.579, 2.924, 20.758], [1.826, 9.449, 22.791], [8.824, 7.987, 24.179], [7.026, 0.335, 20.934], [3.573, 6.696, 24.554], [0.073, 1.446, 24.554], [5.32, 4.202, 22.788], [4.891, 6.086, 18.797], [7.074, 9.137, 24.608], [6.101, 0.866, 18.619], [6.98, 3.185, 17.136], [7.683, 8.2, 12.51], [7.076, 8.131, 20.667], [8.824, 5.806, 16.65], [5.282, 3.286, 18.963], [9.731, 8.537, 10.776], [8.601, 1.979, 11.726], [5.101, 7.4, 15.493], [5.612, 1.974, 17.084], [5.62, 7.488, 17.29], [1.551, 1.901, 16.172], [10.315, 4.689, 17.105], [3.151, 5.664, 12.339], [8.916, 0.38, 19.027], [7.702, 1.378, 13.279], [10.288, 8.931, 15.247], [6.086, 1.061, 15.448], [8.455, 4.917, 15.184], [10.105, 8.675, 13.387], [9.516, 10.45, 15.722], [6.97, 6.02, 17.369], [9.769, 2.542, 15.44], [1.562, 8.318, 18.902], [2.534, 6.429, 14.84], [3.214, 7.99, 15.282], [8.892, 5.65, 18.911], [0.882, 4.682, 11.666], [0.066, 0.365, 21.027]]}, "structure_after_r2SCAN": {"cell_angstrom": [10.5, 10.5, 30.0], "elements": "O O O O O O O O O Si O O Si Si O Si Si Si O O O O O O O Si O O O O O Si O O O O O O O O O O Si Si Si O Si O O O Si O O O Si Si O O Si Si Si O Si O Si Si O O Si O Si Si O Hf O O Hf Hf Hf O O Hf Hf O O O O Hf O O O O Hf Hf Hf Hf Hf O O O O Hf Hf O O O Hf O Hf O O O Hf Hf O O Hf O O Hf O Hf O O O Hf Hf O O O O O O Hf O O O O O O O O O O Ta O O Ta O Ta Ta O O Ba O O Ta O O O O O Ba O O Ta O O O", "tags": "0110111011010100010100100010011100100001110011011111110100010000010011112111221212211112112211111122211222221222112122222212122111112212221211111111111111111111111111111", "positions_angstrom": [[2.528, 2.356, 7.928], [3.864, 9.147, 9.127], [9.439, 0.673, 10.552], [9.384, 2.866, 5.655], [3.987, 0.318, 17.372], [1.383, 0.032, 12.086], [2.696, 2.254, 12.385], [5.701, 1.542, 8.313], [4.545, 2.201, 10.618], [2.354, 8.723, 9.547], [9.777, 0.232, 5.925], [2.945, 8.98, 13.666], [1.121, 2.605, 8.702], [1.284, 1.648, 11.801], [4.651, 5.591, 5.385], [5.046, 5.304, 8.539], [5.757, 1.38, 6.7], [10.056, 9.824, 9.874], [10.267, 6.33, 7.74], [10.442, 2.024, 12.604], [6.161, 8.542, 8.043], [0.676, 4.146, 8.545], [4.823, 7.488, 12.738], [8.3, 8.687, 6.373], [2.06, 7.514, 8.526], [2.782, 2.344, 6.309], [3.87, 10.442, 11.68], [6.246, 7.569, 5.6], [6.214, 5.723, 7.508], [8.869, 3.865, 11.779], [1.173, 9.82, 9.504], [9.973, 5.045, 11.416], [2.756, 3.814, 5.621], [6.211, 10.37, 6.226], [7.159, 2.196, 10.478], [10.495, 1.789, 7.86], [9.468, 9.701, 8.379], [2.093, 6.323, 6.216], [4.251, 1.66, 6.087], [2.437, 8.271, 11.128], [4.199, 2.61, 16.551], [5.989, 8.673, 10.662], [6.706, 8.83, 6.546], [8.045, 3.649, 6.241], [2.645, 9.508, 12.216], [5.183, 1.712, 13.142], [3.29, 5.213, 6.204], [9.774, 6.387, 15.711], [1.248, 2.059, 10.214], [4.789, 6.646, 9.447], [4.087, 1.504, 11.983], [5.587, 4.072, 9.407], [6.203, 9.735, 13.097], [9.869, 6.377, 12.342], [1.117, 7.121, 7.255], [6.338, 0.705, 13.687], [1.428, 1.684, 5.66], [7.371, 4.934, 5.413], [9.78, 4.975, 8.507], [2.922, 1.506, 16.838], [6.162, 5.963, 5.902], [6.855, 2.518, 6.265], [9.676, 9.382, 6.808], [8.59, 4.231, 7.681], [10.389, 1.69, 6.229], [5.223, 8.266, 9.32], [3.717, 4.89, 7.734], [0.492, 8.458, 6.563], [6.108, 8.336, 12.261], [9.314, 5.438, 9.952], [5.805, 2.466, 9.648], [9.21, 7.866, 12.274], [3.786, 8.445, 24.249], [7.445, 3.566, 18.914], [4.07, 7.831, 16.666], [2.261, 2.269, 18.221], [2.038, 2.044, 23.818], [2.038, 7.293, 23.816], [0.312, 3.668, 18.841], [7.289, 6.004, 24.185], [3.931, -0.326, 20.327], [3.787, 4.629, 22.718], [5.538, 7.292, 23.817], [9.084, 7.683, 18.566], [5.493, 8.031, 18.694], [1.877, -0.353, 18.597], [7.21, 4.923, 20.468], [0.291, -0.621, 22.718], [9.112, 2.449, 18.7], [0.489, 2.161, 20.233], [0.285, 3.195, 24.242], [5.536, 8.759, 22.429], [2.135, 0.966, 20.097], [5.592, 1.048, 20.168], [5.428, 6.485, 20.164], [0.217, 8.912, 18.883], [3.776, 3.768, 18.94], [0.257, 7.462, 20.408], [0.288, 6.005, 24.185], [3.789, 0.755, 24.191], [2.038, 3.508, 22.427], [7.443, 8.919, 18.791], [3.497, 8.814, 18.455], [9.04, 8.763, 22.425], [2.04, 0.782, 22.237], [9.041, 6.034, 22.231], [9.038, 2.042, 23.811], [0.288, 8.446, 24.243], [9.111, 1.052, 20.166], [7.285, 3.193, 24.238], [5.534, 0.78, 22.231], [7.289, 0.753, 24.182], [9.015, 6.324, 20.108], [1.946, 6.343, 20.091], [5.538, 6.031, 22.233], [3.632, 7.491, 20.194], [5.536, 2.043, 23.812], [9.037, 3.512, 22.424], [9.043, 0.783, 22.229], [0.287, 4.628, 22.716], [2.04, 6.03, 22.233], [7.288, -0.623, 22.716], [7.338, 2.187, 20.418], [3.788, 3.196, 24.244], [0.241, 4.902, 20.544], [7.287, 4.628, 22.716], [3.788, -0.622, 22.722], [2.052, 4.84, 18.68], [1.826, 7.758, 15.544], [7.11, 8.218, 16.833], [3.841, 4.932, 20.592], [3.741, 2.248, 20.344], [2.041, 8.757, 22.425], [9.039, 7.295, 23.813], [7.213, -0.365, 20.591], [3.787, 6.004, 24.188], [0.288, 0.754, 24.188], [5.535, 3.51, 22.422], [5.125, 5.426, 18.408], [7.288, 8.444, 24.242], [6.335, 0.262, 18.299], [7.268, 2.68, 16.931], [7.588, 7.625, 12.418], [7.281, 7.443, 20.288], [8.957, 4.759, 16.22], [5.542, 2.654, 18.734], [9.658, 8.618, 10.891], [8.67, 2.013, 11.703], [5.451, 6.63, 15.122], [5.803, 1.53, 16.942], [5.901, 6.833, 16.903], [1.96, 1.074, 15.643], [10.46, 3.727, 16.818], [3.297, 5.264, 11.674], [9.066, -0.275, 18.69], [7.789, 1.307, 13.196], [10.574, 8.047, 15.313], [6.289, 0.679, 15.296], [8.698, 3.827, 14.751], [9.879, 8.626, 13.572], [10.068, 9.288, 16.417], [7.223, 5.4, 16.911], [9.942, 1.414, 15.582], [1.833, 7.643, 18.433], [3.085, 5.869, 14.068], [3.69, 7.422, 14.653], [9.093, 4.932, 18.583], [0.968, 4.555, 11.383], [0.3, -0.364, 20.602]]}, "run_times": ["melt and quench of 2 cells with the learned potential PET-MAD, 64 runs (169 atoms): 2,035 to 5,130 s each on 4 vCPUs (AMD EPYC, Intel Xeon).", "r²SCAN relaxation, 128 runs (169 atoms): 124 to 1,449 s each on 16 vCPUs (AMD EPYC, Intel Xeon).", "HSE06 single point, 4 runs (169 atoms): 440 to 736 s each on 16 vCPUs (AMD EPYC, Intel Xeon)."]}